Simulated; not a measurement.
{"fragment": "MoH2(cyclo[CCHCHCHCH])Cp", "formula": "MoC10H11", "abbreviations": {"Cp": "cyclopentadienyl, C5H5"}, "face": "tetragonal MoSi₂(112)", "about": "Part of a network of reactions for the thermal atomic layer deposition of MoSi2 on itself. The slab was cut from the crystal at rev-vdW-DF2's lattice (a = 3.215, c = 7.867 Å), and is 8.3 Å thick, with its lowest 57% of atoms held and Si outermost. In rev-vdW-DF2 it had the lowest surface energy of 19 endings of 9 low-index faces that aren't polar, each in its smallest cell, at chemical potentials midway between those of the film's equilibria with its two neighbouring solids. In rev-vdW-DF2's tests of this slab with Cl, CO and an adatom, a finer k-mesh than the energies' moved an energy of adsorption by up to 0.02 eV (1.8%), a wider cell (where the site was the same) by 0.03 eV (2.3%), and more held layers by 0.09 eV (7.4%), where the percentages are of those energies' mean size. Its outer atoms shift off their symmetric places, in patterns that lie within 0.02 eV a cell of one another. The film is taken to be this form of the crystal, though it may grow in another, or be amorphous.", "method": "Plane-wave PAW DFT. rev-vdW-DF2 made the structures and vibrations, from starts that learned potentials proposed, and r²SCAN+rVV10, optB88-vdW and RPBE are single points on those structures. optB88-vdW is close kin to rev-vdW-DF2, so their agreement shows little, and RPBE has no dispersion, so it binds large fragments too weakly. A star marks what is adsorbed. Each fragment is alone in its cell on a clean face, where a film that grows is crowded and rough. Energies are electronic, with no zero-point energy unless they say so. The slab is Mo32Si80, with its lowest 64 atoms held, in a cell of 1.65 nm² by 27.5 Å, with a dipole correction. Its k-mesh is 2×2 shifted for structures and 2×2 shifted for energies, which are extrapolated from a Gaussian smearing of 0.2 eV. Each energy had a search for lower electronic states. rev-vdW-DF2's also tested for a magnet, and the other methods have spin only where it found one. Free molecules and solids were relaxed in rev-vdW-DF2 too, in cells and meshes of their own, and each method has one cutoff for them and the slab. Atoms count as bonded within 1.22 times the sum of their covalent radii plus 0.1 Å, and hollows of different stacking aren't told apart. Wavenumbers are with the slab held still, so by the reduced mass the stretch of a bond to one of its atoms is too low, by up to about half where that atom is much the lighter.", "search": "The learned potential PET-MAD relaxed 112 starts, which were made by docking it at random sites. It then tried 96 changes to the lowest. Another learned potential relaxed 144 more starts. DFT relaxed 4 of the proposed structures.", "known_errors": ["Against 9 binding energies of H, O and small molecules on Ru, Rh and Ir, derived from measurements, the mean absolute error was 0.33 eV (29% of the mean size) in rev-vdW-DF2, 0.49 (43%) in r²SCAN+rVV10, 0.33 (29%) in optB88-vdW and 0.29 (25%) in RPBE. In rev-vdW-DF2, all of them were too strong. RPBE's error is mostly that of NH₃ and two alkanes, which it binds too weakly or not at all. In rev-vdW-DF2, 7 differences between them of over 0.2 eV (0.61 on average) were 25% off, and 100% had the right sign. So rev-vdW-DF2 missed our pass mark (0.2 eV and 25%, with differences under 50% off and 85% right in sign). Trends between faces are barely tested. No measured case had a halogen, a precursor or a large ligand, or was on Mo or a compound.", "In all 26 whole reactions that were checked against tabulated enthalpies (of metal halides, carbonyls and RuO₄), all four methods put the way from the gaseous precursor to the film too far uphill, by a mean 1.6 to 1.9 eV a molecule (47% to 57% of the mean size). Their spread doesn't show this error, and how it's shared among the steps is unknown.", "A random 75 early fragments were searched again, about three times as hard and from another seed. In rev-vdW-DF2 that found a state over 0.1 eV lower (3% of a mean formation energy) in 6 of them, by at most 0.8 eV. The larger ones among them had had about 50 to 65 starts on PET-MAD, where later ones have 112."], "first_starts_that_became_something_else_on_PET-MAD": {"MoHCp2*": 7, "MoH(cyclo[CCHCHCHCH])(Cp)* + H*": 6, "MoH2([CH]1[CH][CH][C]([CH]2[CH][CH][CH][CH]2)[CH]1)*": 6, "MoH(cyclo[CCHCHCHCH])* + (Cp)* + H*": 2, "others": 4}, "formation_energy_eV": {"reaction": "Mo(solid) + 10 CH4(g) → MoH2(cyclo[CCHCHCHCH])(Cp)* + 14.5 H2(g)", "rev-vdW-DF2": 9.85, "r²SCAN+rVV10": 11.1, "optB88-vdW": 9.8, "RPBE": 12.87, "range": "3.07 eV, 28% of their mean size (1.30 eV without RPBE)", "signs": "agree"}, "in_rev-vdW-DF2": {"bonded": "Mo to 1 Mo and 2 Si; C to 1 Si (×2); H to 1 Mo; H to 1 Si", "bonds_to_the_slab_Å": {"Mo1–Si(s)": [2.45, 2.48], "Mo1–Mo(s)": [3.38], "C6–Si(s)": [1.95], "C12–Si(s)": [1.92], "H21–Mo(s)": [1.83], "H22–Si(s)": [1.77]}, "own_bonds_Å": {"Mo1–C2": 2.32, "Mo1–C4": 2.4, "C2–C4": 1.44, "C4–C6": 1.52, "C6–C8": 1.5, "C2–C10": 1.46, "C8–C10": 1.35, "Mo1–C12": 2.39, "Mo1–C13": 2.37, "C12–C13": 1.44, "Mo1–C15": 2.35, "C13–C15": 1.42, "Mo1–C17": 2.33, "C15–C17": 1.42, "Mo1–C19": 2.34, "C12–C19": 1.44, "C17–C19": 1.43, "Mo1–H21": 1.95, "Mo1–H22": 1.78}, "bader_charge_e": -1.61, "bader_charges_e": {"Mo1": 0.92, "C2": -0.16, "C4": -0.15, "C6": -0.57, "C8": -0.06, "C10": -0.03, "C12": -0.71, "C13": -0.13, "C15": -0.12, "C17": -0.13, "C19": -0.14}, "work_function_eV": {"clean": 4.59, "with_it": 4.01}, "d_band_centre_of_the_bonded_atoms_when_clean_eV": -0.28, "largest_move_of_a_slab_atom_Å": 0.27, "poses_and_their_eV_above_it_on_the_structures_mesh": [["Mo to 1 Mo and 2 Si; C to 1 Si (×2); H to 1 Mo; H to 1 Si", 0.0], ["Mo to 1 Mo and 2 Si; C to 1 Si; H to 1 Si", 0.52], ["Mo to 2 Mo and 5 Si; C to 1 Si; C to 1 Mo and 1 Si; H to 1 Mo; H to 1 Si", 0.82], ["Mo to 2 Mo and 5 Si; C to 1 Si (×2); H to 1 Mo; H to 1 Si", 1.01]], "structure_Å": "Mo1 0.00 0.00 1.74; C2 -0.11 1.79 3.22; H3 -0.39 1.25 4.13; C4 1.22 1.83 2.68; H5 2.09 1.36 3.14; C6 1.41 3.21 2.07; H7 2.30 3.73 2.47; C8 0.11 3.91 2.34; H9 -0.10 4.93 2.03; C10 -0.76 3.06 2.92; H11 -1.80 3.29 3.18; C12 0.92 -2.21 1.73; C13 1.70 -1.40 2.62; H14 2.76 -1.17 2.49; C15 0.87 -0.98 3.69; H16 1.17 -0.35 4.52; C17 -0.45 -1.49 3.48; H18 -1.31 -1.34 4.12; C19 -0.42 -2.24 2.27; H20 -1.26 -2.76 1.82; H21 0.10 1.65 0.71; H22 -1.73 0.44 1.85; Mo(s) -0.14 1.82 -1.10; Si(s) 0.94 -0.46 -0.47; Si(s) -1.86 0.14 0.11; Si(s) 1.63 3.24 0.14; Si(s) 1.48 -3.05 0.10"}, "run_times": ["a search for a fragment's poses with the learned potential PET-MAD (134 atoms): 1,657 s on 16 vCPUs (Intel Xeon).", "relaxations with a learned potential, and not DFT (134 atoms): 40 s on one shared H100.", "rev-vdW-DF2 relaxation of a slab, 5 runs (112 to 134 atoms): 64 to 428 s each on 16 vCPUs (AMD EPYC).", "rev-vdW-DF2 single point on a slab, with a search for lower electronic states, 3 runs (112 to 134 atoms): 41 to 309 s each on 16 vCPUs (AMD EPYC, Intel Xeon).", "r²SCAN+rVV10 single point on a slab, with a search for lower electronic states, 2 runs (112 to 134 atoms): 120 to 130 s each on 16 vCPUs (AMD EPYC).", "optB88-vdW single point on a slab, with a search for lower electronic states, 2 runs (112 to 134 atoms): 40 to 115 s each on 16 vCPUs (AMD EPYC, Intel Xeon).", "RPBE single point on a slab, with a search for lower electronic states, 2 runs (112 to 134 atoms): 36 to 43 s each on 16 vCPUs (AMD EPYC).", "rev-vdW-DF2 force constants of an adsorbate by finite differences in the DFT code, 4 runs (134 atoms): 609 to 717 s each on 16 vCPUs (AMD EPYC)."]}